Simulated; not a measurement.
{"formula": "Bi2InO5", "space_group": "Pnma", "property": "relaxed structure and formation energy", "method": {"name": "r²SCAN", "program": "dft", "known_error": "On oxides and halides in our tests, it missed measured formation enthalpies by 0.07 eV per atom and volumes by 1% on average. Its competing phases and elements may have used any of our builds. Put on one zero, their energies agreed within 0.13 meV per atom in nine of ten, but about one magnetic run in fifty ended in another state."}, "notes": ["A learned potential took the relaxation's first steps, and DFT finished it. No distortion of lower symmetry was looked for, except any that an order of spins or orbitals brings, so the crystal may be unstable against one.", "The values with spin–orbit coupling rest on a further run, with no atom moved. All the others leave it out. In our tests on four compounds of Pb, formation energies lay 0.12 eV per atom below measured enthalpies on average without the coupling, and 0.03 below with it.", "The hull is built from a list of measured and predicted phases of these elements, in the same method. Most of those were relaxed by a learned potential and then loosely by DFT, which in a few left the potential's cell as it was.", "Without spin–orbit coupling, which lowers free atoms of Tl, Pb, Bi and Po, the cohesive energy is too high.", "The states at the Fermi level are averaged over about 0.1 eV.", "A label such as Bi1 counts that element's sites, in the structure's order.", "The formation energy is relative to rhombohedral Bi, tetragonal In and O₂ molecules.", "Our list of phases has no other structure of this formula, so none was compared."], "caution": "Some of these results are doubtful; see the notes after them.", "structure": {"cell": {"a": 7.889, "b": 3.734, "c": 16.138}, "sites": [["Bi", "4c", 0.1309, 0.25, 0.25], ["Bi", "4c", 0.1357, 0.25, 0.573], ["In", "4c", 0.123, 0.25, 0.9262], ["O", "4c", 0.3082, 0.25, 0.8269], ["O", "4c", 0.3741, 0.25, 0.4851], ["O", "4c", 0.3749, 0.25, 0.9983], ["O", "4c", 0.3814, 0.25, 0.1964], ["O", "4c", 0.4259, 0.25, 0.6652]], "relaxed_in": "r²SCAN", "before_relaxation": {"source": "a calculated one from the Alexandria database", "space_group": "Pnma", "cell": {"a": 7.975, "b": 3.774, "c": 16.338}, "sites": [["Bi", "4c", 0.1323, 0.25, 0.2497], ["Bi", "4c", 0.1345, 0.25, 0.5734], ["In", "4c", 0.1226, 0.25, 0.9268], ["O", "4c", 0.3068, 0.25, 0.8265], ["O", "4c", 0.3748, 0.25, 0.4856], ["O", "4c", 0.3745, 0.25, 0.9975], ["O", "4c", 0.383, 0.25, 0.1929], ["O", "4c", 0.4241, 0.25, 0.6649]]}}, "values": {"formation_energy_eV_per_atom": -1.304, "energy_above_hull_meV_per_atom": 97, "cohesive_energy_eV_per_atom": 3.95, "band_gap_eV": 0.0, "states_at_fermi_level_per_eV_per_atom": 0.18, "unenhanced_sommerfeld_coefficient_mJ_per_K2_per_mol_of_atoms": 0.42, "density_g_per_cm3": 8.56, "volume_Å3_per_atom": 14.85, "magnetic_order": "none", "formation_energy_with_spin_orbit_eV_per_atom": -1.182, "band_gap_with_spin_orbit_eV": 0.0, "states_at_fermi_level_with_spin_orbit_per_eV_per_atom": 0.18, "dimensions_of_bonding": 3, "is_polar": false, "nearest_neighbours_Å": {"In–O": 2.09, "Bi–O": 2.15}, "neighbours": {"Bi1": "6 O at 2.15 to 2.36 Å [BiO₆ octahedron, angles 73 to 109°]", "Bi2": "7 O (2 at 2.22, 2 at 2.36 and 3 at 2.73 Å) [1 more O at 3.05 Å]", "In": "6 O at 2.09 to 2.43 Å", "O1": "1 In at 2.17 Å and 2 Bi at 2.29 Å", "O2": "3 In (2 at 2.09 and 1 at 2.43 Å, the nearest two 126° apart) and 1 Bi at 2.36 Å", "O3": "3 Bi (2 at 2.22 and 1 at 2.36 Å) and 1 In at 2.30 Å", "O4": "4 Bi (1 at 2.15, 1 at 2.16 and 2 at 2.73 Å, the nearest two 133° apart)", "O5": "1 In at 2.14 Å and 3 Bi (2 at 2.36 and 1 at 2.73 Å)"}, "shortest_distances_of_other_pairs_Å": {"Bi–In": 3.57, "In–In": 3.59, "Bi–Bi": 3.69}, "lowest_mixture_of_other_formulas": [{"formula": "Bi4O7", "space_group": "P-1", "share_of_atoms": 0.688, "formation_energy_eV_per_atom": -1.197, "structure_is_from": "the Materials Project"}, {"formula": "In2O3", "space_group": "Ia-3", "share_of_atoms": 0.312, "formation_energy_eV_per_atom": -1.851, "structure_is_from": "the Materials Project"}], "energy_above_that_mixture_meV_per_atom": 97}, "notes_on_the_results": {"notes": ["Through its 6 O, Bi1 shares edges with 4 Bi, and corners with 4 Bi (Bi–O–Bi 110 to 133°) and 4 In. Through its 7 O, Bi2 shares edges with 6 Bi and 3 In, and corners with 2 Bi and 1 In. Through its 6 O, In shares edges with 3 Bi and 2 In, and corners with 5 Bi and 2 In (In–O–In 126°).", "No moments survive from a start with parallel spins.", "Its Fermi level lies about 1.1 eV below a gap of about 0.5 eV, with 4 holes between them for every 32 atoms.", "By the formula's charges, its Bi has a partly filled s shell, so in the real crystal those ions may split into two valences and open a gap. In our tests BaBiO₃, SrBiO₃ and BiO₂ were metals with one Bi site, but had gaps in lower forms with two."]}, "run_times": {"relaxation_and_ground_state": ["The learned potential PET-MAD, first guess at the structure, which DFT may not use (32 atoms): 19 s on 4 vCPUs (AMD EPYC).", "r²SCAN single point, 4 runs (32 atoms): from 16 s (42 k-points, light settings) to 69 s (200 k-points) on 4 vCPUs (Intel Xeon 6975P-C), summing to 2.7 min.", "r²SCAN relaxation (32 atoms, 80 k-points, 6 steps): 49 s on 4 vCPUs (AMD EPYC 9R45).", "r²SCAN single point with band energies (32 atoms, 96 k-points, bands at 112 k-points): 4 s on one H100 GPU.", "r²SCAN single point with density of states (32 atoms, 42 k-points, 336-point k-mesh for the density of states): 27 s on 16 vCPUs (AMD EPYC).", "r²SCAN+SOC single point with density of states (32 atoms, 42 k-points, 336-point k-mesh for the density of states): 87 s on 16 vCPUs (AMD EPYC).", "Together these used 46 vCPU-minutes and 4 s of an H100."]}}